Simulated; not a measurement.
{"formula": "C7H9NOS", "space_group": "P2_1/c", "property": "band gap", "method": {"name": "HSE06, without phonons or spin–orbit coupling, but for the values that name the coupling", "program": "dft", "known_error": "In our tests on crystals of molecules or rare-gas atoms, HSE06's gap was 2 to 4.6 eV narrower than our G₀W₀'s and 3.8 narrower than one measured band gap, though 0.3 above one edge of absorption."}, "notes": ["Coordinates of k are in the reciprocal axes of the conventional cell."], "structure": {"cell": {"a": 4.948, "b": 25.166, "c": 7.31, "beta": 127.32}, "sites": [["C", "4e", -0.0322, 0.1486, 0.1195], ["C", "4e", 0.0883, 0.6169, 0.0951], ["C", "4e", 0.0543, 0.1521, 0.3391], ["C", "4e", 0.2586, 0.6098, 0.5334], ["C", "4e", 0.3163, 0.5776, 0.2454], ["C", "4e", 0.401, 0.5751, 0.4655], ["C", "4e", 0.4655, 0.5398, 0.1702], ["H", "4e", -0.026, 0.1207, 0.5746], ["H", "4e", 0.0598, 0.7248, 0.7939], ["H", "4e", 0.2279, 0.1827, 0.4558], ["H", "4e", 0.3426, 0.7247, 0.7328], ["H", "4e", 0.3283, 0.6078, 0.7053], ["H", "4e", 0.5492, 0.561, 1.082], ["H", "4e", 0.2775, 0.5103, 0.0495], ["H", "4e", 0.3166, 0.0185, 0.1847], ["H", "4e", 0.5853, 0.5458, 0.5869], ["O", "4e", 0.2874, 0.2384, 0.2096], ["N", "4e", 0.147, 0.7049, 0.7168], ["S", "4e", 0.1817, 0.1918, 0.0493]], "relaxed_in": "r²SCAN+rVV10", "starting_structure": "a measured one from the Crystallography Open Database"}, "values": {"band_gap_eV": 4.7, "gap_type": "direct", "valence_top_at": "zone-boundary point k = (0.5, 0, 0)", "conduction_bottom_at": "zone-boundary point k = (0.5, 0, 0)", "least_direct_gap_eV": 4.7, "band_gap_with_spin_orbit_eV": 4.7}, "ground_state": {"method": "r²SCAN+rVV10", "program": "dft", "energy_above_hull_meV_per_atom": 191, "band_gap_eV": 3.75, "magnetic_order": "none"}, "notes_on_the_results": {"notes": ["Spin–orbit coupling doesn't change the gap in r²SCAN on this structure, and so is taken not to change HSE06's.", "The remaining notes are on the crystal's structure and ground state.", "Its volume ends 8% smaller than in the measured structure from which it began. The calculation leaves out thermal and zero-point expansion."]}, "run_times": {"this_property": ["HSE06 single point with band energies (76 atoms, 12 k-points, bands at 7 k-points): 60 s on 32 vCPUs (Intel Xeon).", "r²SCAN single point, 2 runs (76 atoms): 11 s (16 k-points) and 43 s (56 k-points) on 16 vCPUs (Intel Xeon).", "r²SCAN single point with band energies, 2 runs (76 atoms, 16 k-points): 31 s (bands at 36 k-points) and 38 s (bands at 69 k-points) on 16 vCPUs (Intel Xeon).", "r²SCAN+SOC single point with band energies (76 atoms, 16 k-points, with a search for the band edges over many further k-points): 56 s on 16 vCPUs (Intel Xeon).", "Together these used 80 vCPU-minutes.", "Of these, the runs added for a study of the band edges with spin–orbit coupling (methods run: r²SCAN, r²SCAN+SOC) used 48 vCPU-minutes.", "A calculation may also rest on runs that weren't added for it."]}}